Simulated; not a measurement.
{"formula": "La3IrBiO", "space_group": "P2_1/m", "property": "optical response and colour of a metal", "method": {"name": "r²SCAN+rVV10", "program": "dft", "known_error": "In our tests on 21 metals, its reflectance near 633 nm missed the measured one by 4 percentage points in the median, but by 19 to 28 in copper, TiN and AuAl₂, and in an earlier test by 38 in VN."}, "notes": ["The spectrum is that of independent particles, without local fields or spin–orbit coupling. The free electrons' damping isn't calculated, but taken as 0.1 eV. The transitions between bands are smeared by 0.1 eV, and their lifetimes, which would smooth peaks and dips, are left out.", "A reflectance is a flat surface's at normal incidence, and the colour is that of its mirror reflection in daylight. They and ε are means over polarisations. The film is free-standing and has that mean ε, and the sunlight is AM1.5G. The sphere is far smaller than the wavelength, and a value for a range is a mean over photon energy. The dip is the lowest clear local minimum from 390 to 750 nm, and its place is only rough.", "r²SCAN+rVV10 misplaces the f levels of La, so the transitions from or to them are unreliable.", "The lowest plasmon is taken as the first energy at which ε₁ rises through zero with an ε₂ under 2, or under 5 if that zero is sharp. The strongest peak of energy loss can lie far higher. Over 8 eV ε₁ often grazes zero, so the plasmon can be many eV wide, and another zero could have counted. Its energy hasn't been tested against measurement."], "structure": {"cell": {"a": 8.994, "b": 4.284, "c": 9.397, "beta": 103.87}, "sites": [["La", "2e", 0.0648, 0.25, 0.3455], ["La", "2e", 0.3263, 0.25, 0.973], ["La", "2e", 0.6259, 0.25, 0.3516], ["Ir", "2e", 0.1584, 0.25, 0.654], ["Bi", "2e", 0.6801, 0.25, 0.7339], ["O", "2e", 0.5848, 0.25, 0.0927]], "relaxed_in": "r²SCAN+rVV10", "starting_structure": "a calculated one from the Alexandria database"}, "values": {"unscreened_plasma_energy_of_free_electrons_eV": 2.15, "least_unscreened_plasma_energy_over_polarisations_eV": 1.36, "polarisation_of_plasmon_and_onset": "in the direction in which the crystal conducts best", "lowest_plasmon_eV": 11.6, "interband_onset_eV": null, "reflectance_percent": {"450 nm": 41, "550 nm": 46, "633 nm": 41, "650 nm": 40}, "permittivity_at_633_nm": {"ε1": 13, "ε2": 12}, "dip_in_reflectance": {"wavelength_nm": 720, "reflectance_percent": 36}, "interband_ε2": {"0.5 eV": 2.4, "0.75 eV": 11, "1 eV": 14, "1.25 eV": 10, "1.5 eV": 13, "2 eV": 13, "3 eV": 11, "5 eV": 7.6}, "colour_CIELAB": {"L*": 73, "a*": -5, "b*": 3, "C*": 5}, "sunlight_absorbed_by_an_opaque_piece_percent": 59, "daylight_through_a_10_nm_film_percent": 27, "width_of_hyperbolic_range_eV": 0.0, "absorption_of_a_small_sphere_in_water_um2_per_um3": {"400 to 700 nm": 13, "700 to 1350 nm": 5.1}, "mean_interband_ε2_from_800_to_2500_nm": 11}, "ground_state": {"method": "r²SCAN+rVV10", "program": "dft", "energy_above_hull_meV_per_atom": 83, "magnetic_order": "none"}, "notes_on_the_results": {"notes": ["The free electrons' plasma energy is 2.15 eV (2.5 at 4° from a, 2.4 along b and 1.4 nearly perpendicular to the ab plane). The plasmon is given for light polarised in the direction in which the crystal conducts best. That polarisation's ε₁ first rises through zero at 0.52 eV, but with an ε₂ of 6.4 that is too damped to count as a plasmon. The lowest zero that is sharp, or has little loss, is the plasmon at 11.60 eV.", "Up to 8 eV, the mean ε₂ of the transitions between bands has local peaks of 17 at 0.9 eV, 13 at 1.5 eV and 17 at 2.2 eV. For light polarised in the direction in which the crystal conducts best, the ε₂ of the transitions between bands is already over 1 at 0.3 eV, the lowest energy that is looked at, so no onset is given. A clear window, in which it stays under 1 just above the plasmon, is looked for only where the plasmon lies under 5 eV.", "At 633 nm, depending on the polarisation, the reflectance runs from 38 to 45%, a contrast of 7 points.", "Between 0.5 and 5 eV, a small sphere of it in water absorbs with its most prominent peak at 1.64 eV, where its cross-section for each volume is 7.1 μm² per μm³ and ε is 7.0 + 12i for the polarisation that absorbs most. By 5 eV that cross-section has risen further, to 59. The sphere's plasmon needs ε₁ near −3.5 and a small ε₂.", "From 4.21 eV to 5.14 eV, ε₁ is negative for one polarisation and positive for another, and that is the widest of several such stretches. But to count as hyperbolic it has to be larger in size than ε₂ in both, and no such range is 0.05 eV wide. Within that stretch it comes nearest at 4.88 eV, where ε is −0.54 + 7.3i at 42° from c and 0.65 + 8.7i at 28° from a."]}, "run_times": {"this_property": ["r²SCAN+rVV10 single point with independent-particle optics (12 atoms, 180 k-points, 249 bands, k·p interpolation between the k-points): 1.7 min on 16 vCPUs (AMD EPYC)."]}}